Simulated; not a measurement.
{"property": "core-level binding energies and their shifts (XPS)", "surface": "bare Ru(0001)", "species": "C2H2 (acetylene), adsorbed whole. 2 of its C are each bonded to 3 Ru of the surface.", "structure_from": "r²SCAN+rVV10 in our DFT code relaxed it, after a search with a learned potential. It's the lowest structure found in which the adsorbate stays whole, and its reactions, which may lead lower, weren't searched for. In that functional it lies at -3.46 eV from the clean slab and the free adsorbate.", "series": ["Core levels after adsorption of the C2 hydrocarbons on bare Ru(0001), changing the order of the C–C bond", "Core levels after adsorption of C2H2 on the close-packed faces of bare metals, changing the metal", "Core levels after adsorption of C2H2 on the metals, nitrides and oxides that meet in selective deposition, changing the surface", "Core levels after adsorption of C2H2 on Ru(0001), changing how the surface is ended"], "slab": "The slab was cut from the bulk crystal, with 4 atomic layers. The lowest 2 are held at the bulk's places. Here its cell has 64 Ru, 2 C and 2 H in all, on 1.01 nm², which makes 0.99 of the added species per nm².", "definition": "A binding energy is the energy that takes one electron out of that atom's core shell, with the other electrons relaxed and the nuclei held, as in the main line of an X-ray photoelectron spectrum (XPS). It counts from the Fermi level. For a shift from a gas, the clean face's work function is added. A shift is this line less the other, so that a positive one is a higher binding energy. Its initial-state part is the change in the depth of the shell's Kohn–Sham level without a hole, and its final-state part is the rest, which is negative where the hole is better screened. Satellites, multiplets and vibrations are left out.", "method": "Plane-wave PAW DFT in VASP 6.6.1, in r²SCAN, RPBE and PBEsol, all on that one structure, with a cutoff of 450 eV, real-space projectors, Gaussian smearing of 0.15 eV, a shifted 3×3 mesh, and the Coulomb kernel cut off across the vacuum. The PAW files are Ru, C and H. Each energy is the difference of two self-consistent total energies, with and without the hole (ΔSCF). The hole is spherical and has no spin, and the rest of the core is frozen. The runs have no spin. The electron goes to the Fermi level. Our own classical correction, for a charge and its mirror image with the calculated dipole, takes out the repulsion of the hole's periodic images. Charges are Bader's, from critic2, and count the hole's own. They're only a rough guide to a shift, since a hole makes its atom's basin swell, and the border between two atoms of one element moves easily. So a species' gain of Bader electrons overstates what the hole draws from the slab, most of all where its atom is bonded to the surface. A bond here is a distance within about 0.4 Å of the sum of two covalent radii.", "scale": "The calculation gives only differences, so each functional is made to match one measured line of each element, which no shift depends on: C 1s at 290.84 eV in CH4 gas (as given by Wang and Chong, 2025); Ru 3d5/2 at 280 eV from the Fermi level in ruthenium (as given by the X-Ray Data Booklet).", "known_errors": "Our lab check was on faces of metals, clean and with atoms or small molecules. r²SCAN missed 19 measured shifts of the substrate's own top atoms by 0.07 eV on average, or 20% of their mean size (RPBE by 0.06 eV and PBEsol by 0.06 eV), and by 0.1 at most, and had the right sign in 15 of the 15 of 0.2 eV or more. It missed 34 binding energies by 0.20 eV on average, or 0.05% (RPBE by 0.26 eV and PBEsol by 0.27 eV), and by 0.7 at most. In a change of those from one species or surface to another it missed by 0.29 eV, or 23% of the changes' mean size. That met our own marks. On the molecules by which we chose the PAW files, r²SCAN's shifts differed on average from those of all-electron PySCF, whose whole core relaxes, by 0.05 eV for C (1%; 10 molecules; 0.03 eV in the final-state part alone) and 0.34 eV for Ru (5%; 3 molecules; 0.07 eV in the final-state part alone). In tests on Al, Cu or Ru, a line moved by 0.02 eV on average and 0.07 at most with the holes twice as far apart, at the same coverage (6 holes, in PBEsol); by 0.01 eV on average and 0.02 at most with a finer k-mesh (6 holes, in PBEsol); by 0.04 eV on average and 0.14 at most with a cutoff of 600 eV and exact projectors (6 holes, in r²SCAN). At the top of a tall species the holes' distance moved one by 0.11 eV. No thicker slab of a metal was tested. No shift of a surface species from a free molecule was checked against measurements, and such a one also has the error of the face's vacuum level. The lines are for this coverage, and include the field of the species in the other cells. In three PBEsol tests outside metals, a quarter of the coverage moved a line by 0.14 to 0.37 eV, or 14 to 27% of the species' change to the vacuum level. A line also depends on its structure: bonds 0.02 Å shorter moved one molecule's Hf 4f by 0.22 eV.", "substrate": {"about": "Its own lines are of a hole in a supercell of 96 atoms of the bulk crystal, at the slab's calculated lattice. The scales' crystals have lattices of their own, so even a pure metal's line can differ a little from the one that sets its scale.", "binding_energy_eV": {"Ru 3d5/2": {"r²SCAN": 279.99, "RPBE": 280.0, "PBEsol": 279.99}}, "clean_face's_work_function_eV": {"r²SCAN": 5.05, "RPBE": 4.87, "PBEsol": 5.17}, "work_function_with_the_species_in_r²SCAN_eV": 4.65}, "lines": [{"line": "C 1s", "atom": "C1", "which_is": "C in C2H2, bonded to H and C, and to 3 Ru of the surface", "atoms_like_it_with_itself": 2, "bond_lengths_ang": {"H": [1.09], "C": [1.42], "surface Ru": [2.17, 2.18, 2.18]}, "height_over_the_clean_face's_outermost_heavy_atom_ang": 1.6, "binding_energy_eV": {"r²SCAN": 283.86, "RPBE": 283.92, "PBEsol": 284.07}, "shifts": [{"from": "free C2H2's C bonded to H and C", "eV": {"r²SCAN": -2.45, "RPBE": -2.51, "PBEsol": -2.22}, "initial-state_part_in_r²SCAN_eV": 1.98, "final-state_part_in_r²SCAN_eV": -4.43}], "in_r²SCAN": {"bader_charge_without_and_with_the_hole_e": [-0.41, -1.18], "species'_gain_of_bader_electrons_with_the_hole": 0.99, "correction_for_the_hole's_images_already_included_eV": 0.0}}, {"line": "Ru 3d5/2", "atom": "Ru2", "which_is": "surface Ru bonded to 9 Ru, and to 2 C of the species", "atoms_like_it_with_itself": 2, "bond_lengths_ang": {"Ru": "2.60 to 2.86", "species C": [2.14, 2.18]}, "height_over_the_clean_face's_outermost_heavy_atom_ang": 0.1, "binding_energy_eV": {"r²SCAN": 279.85, "RPBE": 279.86, "PBEsol": 279.87}, "shifts": [{"from": "the substrate's own line", "eV": {"r²SCAN": -0.14, "RPBE": -0.13, "PBEsol": -0.13}, "initial-state_part_in_r²SCAN_eV": -0.11, "final-state_part_in_r²SCAN_eV": -0.03}], "in_r²SCAN": {"bader_charge_without_and_with_the_hole_e": [0.14, -0.17], "correction_for_the_hole's_images_already_included_eV": 0.0}}, {"line": "Ru 3d5/2", "atom": "Ru3", "which_is": "surface Ru bonded to 9 Ru, and to C of the species", "atoms_like_it_with_itself": 2, "bond_lengths_ang": {"Ru": "2.60 to 2.74", "species C": [2.17]}, "height_over_the_clean_face's_outermost_heavy_atom_ang": 0.0, "binding_energy_eV": {"r²SCAN": 279.75, "RPBE": 279.75, "PBEsol": 279.76}, "shifts": [{"from": "the substrate's own line", "eV": {"r²SCAN": -0.25, "RPBE": -0.24, "PBEsol": -0.23}, "initial-state_part_in_r²SCAN_eV": -0.16, "final-state_part_in_r²SCAN_eV": -0.09}], "in_r²SCAN": {"bader_charge_without_and_with_the_hole_e": [0.09, -0.2], "correction_for_the_hole's_images_already_included_eV": 0.0}}], "agreement_of_the_functionals": {"shifts_whose_sign_they_agree_on": 3, "shifts_whose_sign_they_disagree_on": 0, "their_mean_span": "0.11 eV, or 11% of the shifts' mean size"}, "clean_face's_top_atoms'_binding_energies_in_r²SCAN_eV": ["Ru bonded to 9 Ru, 0.0 Å deep: 279.65", "Ru bonded to 12 Ru, 2.0 Å deep: 280.16"], "structure": {"about": "In Å, with z along the outward normal. The atoms with lines are numbered, and the rest of the species and the slab's nearest atoms follow.", "cell_ang": [[10.788, 0.0, 0.0], [-5.394, 9.343, 0.0], [0.0, 0.0, 19.0]], "atoms": ["C1 0.00 0.00 0.00", "Ru2 -0.12 -1.59 -1.49", "Ru3 -1.36 0.78 -1.51", "C 1.23 -0.71 -0.08", "H -0.43 0.24 0.97", "H 1.76 -1.01 0.83", "Ru 1.32 0.89 -1.49", "Ru 2.66 -1.54 -1.50", "Ru -0.05 1.59 -3.61", "Ru -1.40 -0.75 -3.61", "Ru -1.40 -3.85 -1.57", "Ru -0.05 -3.10 -3.63", "Ru -2.75 1.59 -3.62", "Ru -2.77 -1.54 -1.56", "Ru 1.30 -0.75 -3.64", "Ru 1.30 -3.90 -1.57", "Ru -0.05 3.17 -1.56", "Ru -4.09 0.80 -1.57", "Ru -2.74 3.14 -1.57", "Ru -6.76 0.83 -1.57"]}, "run_times": ["the ground state of a slab in VASP, in PBEsol and then RPBE and then r²SCAN (68 atoms): 1,599 s on 16 vCPUs (AMD EPYC).", "a core hole of a slab in VASP, in PBEsol and then RPBE and then r²SCAN, 3 runs (68 atoms): 1,111 to 1,710 s each on 16 vCPUs (AMD EPYC)."]}